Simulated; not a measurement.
{"formula": "CsCeTeSe", "space_group": "P-3m1", "property": "band gap", "method": {"name": "HSE06, without phonons or spin–orbit coupling", "program": "dft", "known_error": "In our tests HSE06 gave no result for about one crystal in 500."}, "notes": ["The remaining notes are on the crystal's structure and ground state.", "r²SCAN leaves the 4f electron of trivalent Ce at the Fermi level, which can make an insulator a metal. A partly filled 4f shell has several states in r²SCAN, and a calculation can end in one that is up to 0.1 eV per atom above the lowest.", "With spin–orbit coupling a gap in r²SCAN+rVV10 is usually too narrow, so it needn't be nearer the real one than the gap without.", "r²SCAN+rVV10 can choose the wrong magnetic order, or give one to a crystal that really has none."], "caution": "The crystal's structure or ground state is in some doubt; see the notes after the results.", "values": {"band_gap_eV": null}, "structure": {"cell": {"a": 4.532, "c": 17.195}, "sites": [["Cs", "2d", "1/3", "2/3", 0.2362], ["Ce", "1a", 0, 0, 0], ["Ce", "1b", 0, 0, 0.5], ["Te", "2d", "1/3", "2/3", 0.6058], ["Se", "2d", "1/3", "2/3", 0.9108]], "relaxed_in": "r²SCAN+rVV10", "starting_structure": "a calculated one from the Open Quantum Materials Database"}, "ground_state": {"method": "r²SCAN+rVV10", "program": "dft", "energy_above_hull_meV_per_atom": 11, "band_gap_eV": 0.84, "band_gap_with_spin_orbit_eV": 0.26, "magnetic_order": "antiferromagnetic", "kind_of_order_is_decided_in_this_method": false}, "notes_on_the_results": {"notes": ["HSE06 gave no result. The electrons did not reach self-consistency.", "The remaining notes are on the crystal's structure and ground state.", "The magnetic order is undecided, since the lowest states are too close to rank with confidence.", "Beside the open 4f shell of trivalent Ce, the gap in r²SCAN+rVV10 usually opens at the 4f levels, and one of this size was typically a third of HSE06's in our tests."]}, "run_times": {"this_property": ["HSE06 single point with band energies, with its SCF unconverged, 4 runs (16 atoms, 18 k-points, bands at 6 k-points, spin-polarised): 1.8 to 7.4 min each on 32 vCPUs (Intel Xeon), summing to 20 min.", "PBEsol+U single point, 2 runs (16 atoms, 6 k-points, spin-polarised): 30 s to 2.3 min each on 4 vCPUs (AMD EPYC).", "PBEsol+U search for the lowest filling of the orbitals (16 atoms, 6 k-points, spin-polarised, light settings): 1.7 min on 4 vCPUs (AMD EPYC).", "Together these used 11 vCPU-hours."]}}